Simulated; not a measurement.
{"formula": "InVO4", "space_group": "Cmcm", "property": "point defect", "of": {"defect": "Tm on In's site"}, "method": {"name": "r²SCAN supercell at one k-point, searched from several starting structures in PBEsol, corrected for its size, and set against HSE06's band edges, with the 4f electrons of Tm held in the core, as many as Tm³⁺ has", "program": "VASP 6.6.1, with our DFT code for the band edges and the permittivity, and pydefect 0.10.1 for the correction", "known_error": "This sort of defect wasn't checked systematically, but donors' levels deeper than 0.1 eV were 0.4 eV from measured ones on average, and anion vacancies' 0.6 eV; any level at which the 4f shell of Tm gains or loses an electron is missing, and so is any charge that needs one; formation energies were 0.5 eV off for Schottky and Frenkel pairs, nearly all in halides, and a like calculation of neutral oxygen vacancies was 0.8 eV off."}, "notes": ["Charges from +2 to −2 were calculated, in a supercell of 72 atoms whose images lie 9.6 Å apart. There, at one mean-value k-point, away from Γ, VASP relaxed 15 defect structures with PBEsol, and then, with r²SCAN, the best at each charge that the defect held. A relaxation stops, often at its first step in the second functional, once it is predicted to gain under 4 meV more in the first or 8 meV in the second, and that gain is counted. One that runs out of steps may have up to 50 meV left. The size correction (after Kumagai and Oba) uses a static permittivity of 7.9 to 10.8 by axis.", "The 4f electrons of Tm are held in the core, so any band edge, level or trapping that they would bring is left out.", "O₂ is taken as no richer than at 1000 K and 1 bar, and all else is at 0 K.", "An electron that might trap itself beside it wasn't sought. Only the nearest neighbours are listed, so longer bonds may be left out. In such a compound of V, HSE06's gap may be too wide as well as too narrow, and the levels' depths err with it. The edges' error also passes into the formation energies of charged states, and of those with a shallow or localised carrier.", "The remaining notes are on the crystal's structure and ground state.", "In our tests on thirteen oxides of pentavalent V, the gap in r²SCAN was from 13% narrower than the measured one to 30% wider, and more often wider."], "caution": "Some of these results are doubtful; see the notes after them.", "values": {"host_band_gap_eV": 4.71, "stable_charges": [0], "transition_levels": [], "formation_energy_with_fermi_level_at_valence_band_top_eV": {"0": 0.62}, "formation_energy_with_fermi_level_in_mid_gap_eV": 0.62, "growth_for_these_energies": {"favours_the_defect": "most", "chemical_potentials_from_elements_at_0_K_eV": {"Tm": -9.66, "In": -3.38}, "in_equilibrium_with": ["solid TmVO₄ from the Materials Project"]}}, "structure": {"cell": {"a": 5.745, "b": 8.523, "c": 6.645}, "sites": [["In", "4a", 0, 0, 0], ["V", "4c", 0, 0.3599, 0.25], ["O", "8f", 0, 0.248, 0.0458], ["O", "8g", 0.2431, 0.9752, 0.25]], "relaxed_in": "r²SCAN", "starting_structure": "a measured one from the Crystallography Open Database"}, "ground_state": {"method": "r²SCAN", "program": "our DFT code", "energy_above_hull_meV_per_atom": 0, "magnetic_order": "none"}, "notes_on_the_results": {"notes": ["Aligned by the mean electrostatic potential, HSE06's valence-band top lies 0.67 eV below r²SCAN's, and its conduction-band bottom 0.47 eV above r²SCAN's, whose gap is 3.57 eV with the supercell's settings. Unless it is said below, a deep level stays put while those edges move, so its depth changes by that edge's shift.", "At a charge of 0, it has 6 O at 2.19 to 2.23 Å, where In had 6 O at 2.14 to 2.18 Å. At a charge of +1 the defect has the localised hole. 57% of its orbital is on one O, with 14% in all on two more O nearby. The first O's bond to V, of 1.66 Å, lengthens by 0.11 Å, and its bond to Tm, of 2.19 Å, lengthens by 0.13 Å.", "At a charge of +2 it or the atoms near it can rearrange, but the best such structure that was found misses being stable by 0.49 eV where it comes nearest: it has 6 O at 2.11 to 2.45 Å, where In had 6 O at 2.14 to 2.18 Å, and lies 0.6 Å off the site, and one O atom has moved 1.3 Å off its site.", "The following capture's numbers are only for information, and aren't settled, since the energy of one of its two charges isn't. At a charge of +1 the defect can capture an electron from the conduction-band bottom, which frees 4.37 eV. The atoms then move, by 2.6 amu^½ Å in mass-weighted distance, and give 0.85 eV to phonons, so the emission peaks at 3.52 eV. Of that relaxation, 0.26 eV is the correction for the cell's size, mostly for the ions' polarisation beyond it. The motion and its forces are only those within the cell. By the forces that set off that motion, the phonons' mean energy is 78 meV, and so the Huang–Rhys factor is 11. That makes the band 0.61 eV wide at half its height in the cold, and 0.64 eV at 300 K. The two states' parabolas cross 3.7 eV up, which is the classical barrier to capture without light. Any error in HSE06's gap passes into these energies.", "A hole traps itself beside it by 0.34 eV, and in the perfect crystal by 0.33 eV, so the defect hardly binds it, and the energy and levels at a charge of +1 aren't counted.", "These numbers aren't settled, and are only for information. With the Fermi level at the valence-band top, the formation energy came out at 0.78 eV at a charge of +2 and 0.28 eV at +1. A localised carrier's energy is from an orbital of the distorted cell without it, and moves with its band edge from r²SCAN to HSE06. Counted from the valence-band top, the runs put the level (+1/0) at 0.34 eV."]}, "run_times": {"this_property": ["Our DFT code, r²SCAN single point (12 atoms, 60 k-points): 9 s on 4 vCPUs (Intel Xeon Platinum 8375C).", "Our DFT code, HSE06 single point with band energies (12 atoms, 45 k-points, bands at 1 k-point): 47 s on 16 vCPUs (Intel Xeon).", "Our DFT code, r²SCAN single point with band energies (12 atoms, 180 k-points, bands at 4 k-points): 18 s on 4 vCPUs (Intel Xeon).", "Our DFT code, r²SCAN DFPT Γ-point phonons, permittivity and Born charges with their ground state (12 atoms, 60 k-points, further k-points of its own for the field's response): 28 s on 16 vCPUs (AMD EPYC).", "pydefect, finite-size charge corrections, 20 runs: 2 to 5 s each on 4 vCPUs (AMD EPYC), summing to 52 s.", "Its runs, timed or not, include those on the perfect crystal, and any on an element, but not those behind its hull of competing phases."]}}